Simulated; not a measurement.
{"material": "amorphous C₈₆H₁₄ at 2.165 g/cm³", "family": "covalent amorphous films", "design": {"base": "C", "second": "H", "second_percent": 14, "third": null, "third_percent": 0, "fourth": null, "fourth_percent": 0, "packing": 68}, "nominal_atomic_percent": {"C": 86.0, "H": 14.0}, "method": "One cell of this glass, which learned potentials quenched from the melt and DFT then relaxed. One cell's values scatter about the glass's. Springs hindered gas molecules from forming while it was hot, and where there is Si they also hinder any O from bonding to C or H. The density is an input. So fast a quench leaves far more dangling bonds than a real film has, and the composition may really crystallise or unmix. VASP then calculated the cells in r²SCAN+rVV10 at one k-point, without spin. A cell counts as relaxed if no force is over 0.15 eV/Å. A learned potential proposes how the ions follow a strain or a field, and directions in which it slides are pinned. That can leave one cell's modulus a fifth too high. The moduli are Voigt's averages, an upper bound. Neighbours are counted within 0.4 Å of the sum of their covalent radii but not across four-membered rings, and their means are over the atoms other than hydrogen. The mean bond length averages each kind of bond's median, and leaves out bonds to hydrogen. The formation energy is from the elements' crystals and molecules, whose runs had their own cutoff and k-meshes, with no correction. The electrons' responses are plain r²SCAN's. The spectrum is of independent electrons on a finer mesh, with the empty bands raised by HSE06's shift. The index is at 633 nm, from ε∞ in a finite field, with that spectrum's dispersion. A defect's absorption can pull a cell's index below √ε∞.", "check_against_measurements": {"summary": "Against measurements on deposited films, at their measured densities, this method's mean error, and its root-mean-square error in a change, were: Young's modulus 15% high and 31% (9 cases, and 4 with no value); index 31% high and 76% (10 cases, and 7 with no value); dielectric constant κ 4% low and 23% (13 cases, and 1 with no value). Over amorphous materials of all sorts, they were 1% high and 2% for 50 bond lengths, and 1% high and 13% for 53 coordination numbers. The index did no better than predicting no change. No formation energy or thermal conductivity was compared.", "properties": {"Young's modulus": {"bar": "missed, with an error in a change of 31%, against a bar of 22% and 143% for predicting no change", "least_change_taken_as_resolved": "37%"}, "dielectric constant κ": {"bar": "missed, with an error in a change of 23%, against a bar of 15% and 40% for predicting no change", "least_change_taken_as_resolved": "27%"}, "mean bond length": {"bar": "missed, with an error in a change of 2.7% among films, against a bar of 2% and 22% for predicting no change", "least_change_taken_as_resolved": "4%"}, "mean coordination number": {"bar": "missed, with an error in a change of 13% (15% among films), against a bar of 10% and 69% for predicting no change", "least_change_taken_as_resolved": "17%"}}, "failed": {"refractive index": "an error in a change of 76%, against a bar of 3.5% and 18% for predicting no change"}}, "atoms_in_the_cell": {"C": 98, "H": 16}, "density_g_per_cm3": 2.165, "youngs_modulus_gpa": 244.41, "mean_coordination": 3.122, "mean_bond_length_angstrom": 1.441, "formation_energy_ev_per_atom": 0.415, "pressure_gpa": 1.351, "bulk_modulus_gpa": 156.289, "shear_modulus_gpa": 98.603, "hse06_gap_between_levels_at_gamma_ev": 0.647, "failures": ["It gave no response to a field. Its gap in r²SCAN is under 0.25 eV, which is too narrow for a finite field."], "structure_from_the_learned_potential": {"cubic_cell_side_angstrom": 9.709, "positions_angstrom": {"C": [[7.749, 0.578, 0.823], [6.534, 1.596, 8.679], [3.641, 3.312, 3.192], [8.474, 3.04, 5.072], [4.299, 5.802, 2.601], [8.352, 0.887, 6.425], [7.613, 3.071, 0.493], [2.541, 9.368, 3.644], [9.436, 5.921, 4.941], [3.709, 9.066, 4.292], [1.205, 9.408, 4.293], [7.723, 4.219, 4.555], [2.423, 2.508, 7.474], [6.11, 3.011, 3.233], [7.434, 7.878, 1.208], [0.827, 1.26, 1.022], [5.57, 3.233, 5.516], [9.422, 6.085, 7.372], [4.534, 1.389, 7.423], [9.254, 4.738, 1.333], [1.194, 4.345, 6.185], [6.58, 6.224, 9.54], [3.887, 6.886, 1.861], [6.886, 0.43, 9.402], [2.194, 6.791, 6.9], [9.512, 2.116, 1.725], [4.617, 1.087, 2.732], [1.215, 0.338, 1.931], [2.277, 7.653, 5.761], [0.893, 3.661, 3.776], [3.674, 2.314, 6.804], [6.865, 6.713, 6.617], [4.577, 6.369, 6.756], [0.372, 3.499, 1.366], [8.867, 7.68, 3.506], [3.606, 8.067, 5.326], [4.069, 0.281, 8.199], [2.531, 0.057, 2.317], [9.578, 2.684, 4.14], [5.88, 1.661, 7.373], [8.506, 8.348, 6.966], [0.867, 8.276, 8.281], [4.182, 3.088, 5.71], [2.7, 0.26, 8.502], [4.892, 8.91, 8.627], [1.775, 5.908, 1.213], [4.883, 2.489, 2.926], [0.968, 3.301, 9.697], [7.475, 6.627, 1.93], [9.475, 0.695, 7.224], [6.109, 5.404, 8.557], [4.2, 7.898, 9.267], [7.806, 2.173, 5.935], [1.117, 8.073, 4.974], [8.334, 5.452, 4.178], [3.332, 6.131, 7.322], [2.186, 4.885, 2.096], [7.106, 5.591, 1.023], [4.889, 0.13, 3.852], [0.548, 5.589, 8.727], [2.737, 6.899, 1.018], [0.239, 0.186, 3.144], [0.176, 5.29, 6.184], [5.886, 5.992, 7.26], [8.224, 6.994, 7.05], [6.334, 3.787, 4.356], [6.669, 2.879, 9.208], [8.045, 6.556, 3.198], [0.074, 7.259, 4.567], [6.285, 8.871, 9.045], [6.639, 9.008, 5.464], [4.721, 7.385, 5.816], [7.891, 4.428, 0.948], [4.495, 3.76, 9.387], [9.635, 9.029, 7.564], [1.241, 3.885, 2.482], [3.63, 0.765, 1.834], [7.724, 9.335, 6.279], [1.035, 4.177, 8.602], [2.115, 1.559, 8.495], [6.44, 2.452, 6.347], [3.463, 4.707, 2.631], [3.105, 3.196, 4.66], [6.79, 7.692, 9.677], [5.986, 0.091, 4.61], [8.026, 9.084, 1.65], [1.335, 1.956, 9.589], [2.031, 8.76, 8.933], [1.859, 4.141, 4.839], [6.187, 7.555, 5.542], [0.977, 6.791, 7.845], [8.874, 8.894, 2.79], [9.519, 1.667, 3.165], [0.371, 5.854, 0.534], [8.217, 1.906, 1.042], [5.726, 4.007, 8.935], [1.573, 3.677, 7.385], [2.887, 7.861, 9.624]], "H": [[2.892, 2.746, 2.64], [4.254, 2.774, 0.042], [2.666, 2.191, 4.691], [5.251, 5.807, 3.11], [1.231, 0.475, 5.07], [3.238, 5.475, 8.165], [6.991, 2.64, 2.726], [9.252, 5.163, 2.331], [3.491, 1.38, 0.963], [2.212, 5.144, 4.569], [6.419, 7.128, 4.558], [4.529, 7.755, 1.842], [3.734, 4.515, 9.498], [0.379, 1.515, 7.503], [9.59, 6.816, 0.679], [4.776, 7.094, 9.657]]}}, "structure_relaxed_by_dft": {"cubic_cell_side_angstrom": 9.709, "positions_angstrom": {"C": [[7.758, 0.578, 0.825], [6.531, 1.564, 8.661], [3.679, 3.337, 3.159], [8.511, 3.063, 5.17], [4.286, 5.872, 2.639], [8.348, 0.876, 6.459], [7.633, 3.068, 0.438], [2.54, 9.473, 3.719], [9.426, 5.91, 4.935], [3.728, 9.142, 4.336], [1.181, 9.434, 4.335], [7.731, 4.2, 4.6], [2.402, 2.463, 7.42], [6.137, 3.145, 3.153], [7.482, 7.864, 1.18], [0.843, 1.252, 1.029], [5.588, 3.182, 5.502], [9.431, 6.056, 7.365], [4.525, 1.368, 7.422], [9.265, 4.723, 1.342], [1.217, 4.333, 6.16], [6.54, 6.201, 9.523], [3.839, 6.952, 1.905], [6.885, 0.415, 9.409], [2.198, 6.798, 6.903], [9.521, 2.118, 1.714], [4.661, 1.114, 2.74], [1.22, 0.336, 1.954], [2.271, 7.665, 5.771], [0.905, 3.643, 3.742], [3.666, 2.257, 6.756], [6.859, 6.673, 6.549], [4.572, 6.357, 6.732], [0.391, 3.492, 1.353], [8.868, 7.679, 3.507], [3.608, 8.092, 5.328], [4.068, 0.277, 8.228], [2.541, 0.124, 2.381], [9.546, 2.708, 4.13], [5.878, 1.631, 7.362], [8.5, 8.302, 6.941], [0.825, 8.25, 8.326], [4.195, 3.032, 5.673], [2.689, 0.229, 8.487], [4.887, 8.903, 8.659], [1.763, 5.902, 1.219], [4.931, 2.541, 2.878], [0.977, 3.28, 9.68], [7.535, 6.62, 1.888], [9.348, 0.671, 7.391], [6.086, 5.389, 8.522], [4.193, 7.902, 9.313], [7.834, 2.187, 6.015], [1.094, 8.081, 4.994], [8.352, 5.43, 4.158], [3.337, 6.124, 7.323], [2.204, 4.885, 2.09], [7.122, 5.572, 0.979], [4.916, 0.153, 3.865], [0.555, 5.562, 8.717], [2.701, 6.916, 1.038], [0.222, 0.191, 3.165], [0.195, 5.266, 6.169], [5.882, 5.967, 7.211], [8.221, 6.956, 7.01], [6.354, 3.778, 4.377], [6.672, 2.864, 9.168], [8.055, 6.55, 3.176], [0.06, 7.27, 4.576], [6.284, 8.852, 9.059], [6.659, 8.993, 5.408], [4.716, 7.383, 5.786], [7.891, 4.414, 0.927], [4.498, 3.778, 9.44], [9.574, 8.979, 7.634], [1.284, 3.856, 2.455], [3.665, 0.768, 1.848], [7.744, 9.299, 6.219], [1.053, 4.156, 8.586], [2.083, 1.521, 8.449], [6.45, 2.433, 6.361], [3.488, 4.744, 2.632], [3.124, 3.173, 4.616], [6.799, 7.677, 9.662], [6.086, 0.195, 4.56], [8.046, 9.082, 1.641], [1.343, 1.934, 9.574], [2.014, 8.746, 8.939], [1.881, 4.12, 4.812], [6.181, 7.545, 5.482], [0.978, 6.778, 7.842], [8.888, 8.888, 2.782], [9.463, 1.675, 3.177], [0.364, 5.828, 0.529], [8.231, 1.908, 1.021], [5.711, 3.992, 8.922], [1.588, 3.656, 7.363], [2.867, 7.86, 9.639]], "H": [[2.928, 2.782, 2.582], [4.231, 2.796, 0.101], [2.695, 2.161, 4.593], [5.234, 5.913, 3.159], [1.153, 0.486, 5.134], [3.261, 5.468, 8.173], [7.018, 2.881, 2.591], [9.28, 5.114, 2.342], [3.55, 1.315, 0.923], [2.226, 5.124, 4.522], [6.382, 7.127, 4.481], [4.444, 7.852, 1.901], [3.763, 4.561, 9.573], [0.069, 1.502, 7.906], [9.584, 6.796, 0.665], [4.76, 7.093, 9.706]]}}, "run_times": ["melt and quenches on learned NEPs in LAMMPS, and an anneal on PET-MAD-S 1.6, 6 runs (113 to 114 atoms): 3,423 to 3,689 s each on 4 vCPUs (Intel Xeon).", "r²SCAN+rVV10 relaxation in VASP, 4 runs (113 to 114 atoms): 318 to 892 s each on 16 vCPUs (AMD EPYC, Intel Xeon).", "r²SCAN response to a field in VASP (113 atoms): 1,201 s on 16 vCPUs (Intel Xeon).", "r²SCAN+rVV10 force constants in VASP (113 atoms): 445 s on 16 vCPUs (Intel Xeon).", "r²SCAN+rVV10 elastic constants in VASP, 4 runs (113 to 114 atoms): 475 to 1,004 s each on 16 vCPUs (AMD EPYC, Intel Xeon).", "HSE06 levels in VASP, 3 runs (113 to 114 atoms): 48 to 90 s each on 16 vCPUs (AMD EPYC, Intel Xeon).", "r²SCAN optical spectrum in VASP, 3 runs (113 to 114 atoms): 226 to 279 s each on 16 vCPUs (Intel Xeon).", "r²SCAN response to a field in VASP, with no result, 2 runs: 42 to 1,676 s each on 16 vCPUs (AMD EPYC, Intel Xeon)."]}